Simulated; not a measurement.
{"formula": "Sr2BiI", "space_group": "R-3m", "property": "effective masses", "method": {"name": "r²SCAN+rVV10 without spin–orbit coupling or phonons, as the bare bands' conductivity masses, averaged over each edge's carriers at 300 K", "program": "The DFT code and BoltzTraP2 26.3.1", "known_error": "Without spin–orbit coupling, masses in compounds of Tl, Pb, Bi, Po or At can be far off, and in our tests on two lead chalcogenides were about four times the measured ones or more."}, "notes": ["A carrier's mass is the harmonic mean over directions.", "The distance to the next band is the least at one k-point, among the states within 0.1 eV of the edge.", "Spin–orbit coupling on its heavy atoms can change the masses markedly.", "Spin–orbit coupling splits a degenerate valence top, and can make the holes' density-of-states mass lighter.", "Coordinates of k are in the reciprocal axes of the conventional cell.", "The remaining notes are on the crystal's structure and ground state.", "Without spin–orbit coupling, the gap in r²SCAN+rVV10 of a compound of Pb, Bi or Po can be far wider than the real one, as it is in PbTe and Bi₂Te₃.", "With spin–orbit coupling a gap in r²SCAN+rVV10 is usually too narrow, so it needn't be nearer the real one than the gap without."], "structure": {"cell": {"a": 4.887, "c": 23.36}, "sites": [["Sr", "6c", 0, 0, 0.2613], ["Bi", "3a", 0, 0, 0], ["I", "3b", 0, 0, 0.5]], "relaxed_in": "r²SCAN+rVV10", "starting_structure": "a calculated one, made by putting other elements into a structure from the Materials Project or the Crystallography Open Database and relaxing it with the learned potential PET-OMat"}, "values": {"electron_mass_mₑ": 0.39, "electron_masses_by_direction_mₑ": {"in the ab plane": 0.39, "along c": 0.38}, "electron_density_of_states_mass_mₑ": 0.96, "effective_density_of_conduction_states_at_300_K_per_cm3": 2.4e+19, "conduction_bottom_at": "zone-boundary point k = (0, 0.5, 1)", "distance_to_the_next_conduction_band_eV": 1.26, "hole_mass_mₑ": 1.3, "hole_masses_by_direction_mₑ": {"in the ab plane": 1.2, "along c": 1.9}, "hole_density_of_states_mass_mₑ": 2.0, "effective_density_of_valence_states_at_300_K_per_cm3": 7e+19, "valence_top_at": "Γ", "distance_to_the_next_valence_band_eV": 0.0}, "ground_state": {"method": "r²SCAN+rVV10", "program": "dft", "energy_above_hull_meV_per_atom": 14, "magnetic_order": "none"}, "notes_on_the_results": {"notes": ["Two bands meet at the valence top, to within 5 meV.", "The remaining notes are on the crystal's structure and ground state.", "The crystal lies 14 meV per atom above another structure of this formula, one from Alexandria in space group C2/c."]}, "run_times": {"this_property": ["r²SCAN+rVV10 single point with band energies, 2 runs (4 atoms, 64 k-points): 13 s (bands at 48 k-points) and 17 s (bands at 230 k-points) on 4 vCPUs (Intel Xeon).", "r²SCAN+rVV10 single point with band energies, 4 runs (4 atoms, 64 k-points): from 9 s (bands at 255 k-points) to 13 s (bands at 252 k-points) on 16 vCPUs (Intel Xeon), summing to 41 s.", "BoltzTraP2, band interpolation and Boltzmann transport (4 atoms, 3 bands, 749 irreducible k-points): 24 s on 4 vCPUs (Intel Xeon).", "Together these used 15 vCPU-minutes."]}}